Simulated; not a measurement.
{"film": "amorphous As₂Se₃", "guest": "Ca", "charge": "0", "method": "Plane-wave PAW DFT in our DFT code, at Γ, in fixed periodic cells with one added atom of the guest. Many starts were proposed by a learned potential, and r²SCAN found every structure here, with a cutoff of 330 eV, coarse grids and a held total spin. Energies are single points at those structures, with a free spin and the program's search for lower electronic states, in r²SCAN, r²SCAN+rVV10 and PBEsol at 570 eV, and in HSE06 and DD-PBE0 at 510 eV. (The cutoffs are smooth, and the program's warnings quote their upper ends, 10% higher.) Another method may prefer another site, spin or path than r²SCAN's. DD-PBE0 is PBE0 with 1/ε∞ of exact exchange, here 0.13. A full shell with a wide gap was tested for a magnetic state only in r²SCAN. There is no spin–orbit coupling, and no thermal or zero-point term. A cell's highest filled and lowest empty Kohn–Sham levels are given where they lie at the guest, shifted for its images, which can put them outside the gap.", "cells": "The film is modelled by 6 periodic cells, with no surface, which were chosen from 10 for a low energy and a wide gap. First a learned NEP potential quenched them from the melt at a median rate of about 0.5 K/ps under 0.3 GPa, and the learned PET-MAD-S 1.6 annealed those. r²SCAN, in an earlier build of our DFT code, then aged each by keeping whichever of over 100 local disturbances lowered it, and r²SCAN+rVV10 relaxed it to zero stress. This record uses 2 of them.", "check_against_measurements": "This film and charge haven't been checked. In the method's main check, which it missed, singly charged ions' barriers in SiO₂ and As₂Se₃ were about a quarter too low. Six looser comparisons were from 56% too low to 31% too high, and four disputed or doubtful measurements were missed by factors of 2 to 9.", "known_errors": "Cells' barriers scatter by a median 21% of their mean. A missed chain leaves a barrier too high, and a missed site too low. Searched twice as hard from another seed, 11 barriers under 2.8 eV moved by a mean of 7% (37% at worst). Higher ones are usually too high: 11 moved by a mean of 12% (39% at worst), mostly downwards. The RPA, at r²SCAN's structures, differed from 113 full shells' barriers by a mean of 4%, and VASP's r²SCAN from 14 barriers by 1%. In cells four times as large, 9 barriers at charge +1 moved by a mean of 1.4%, and 3 other saddles weren't found again. Real films have rarer and deeper traps, and other defects, than a few small cells do.", "film_alone": {"atoms_in_a_cell": {"As": 42, "Se": 63}, "density_g_per_cm3": 4.47, "r²SCAN_permittivity_at_Γ_as_a_median_of_three_cells": {"static": 10.57, "optical": 7.47}, "gap_at_Γ_eV": {"r²SCAN": 1.52, "r²SCAN+rVV10": 1.5, "PBEsol": 1.23, "HSE06": 2.0, "DD-PBE0": 2.0}, "flaws_summed_over_these_cells": {"As with 4 bonds": 1, "Se with 3 bonds": 2, "Se with 1 bonds": 1}}, "definitions": "A cell's barrier is the highest top on the lowest chain of hops found that takes the guest from its lowest site to a site at least 10 Å away, and counts from the lowest site. The search, in r²SCAN, pulled the guest from the low sites in many directions, ran elastic bands between some of them, converged the saddles that mattered, and relaxed to both sides of each. The other methods were run only at the first site and r²SCAN's one or two highest tops, so they can miss their own highest. It's that atom's own barrier, with no field and no other defect. The charge is the whole cell's, and the barrier has no correction for its images. The film's strain energy is that of its atoms as they stand, with the guest taken away, over the untouched film. Its lasting change compares the last site with the first, each emptied and relaxed. Two of the film's atoms count as bonded up to 0.33 Å over their covalent radii's sum, unless both are Si, Ge, B or P and they share two or more N, O or C neighbours. A bond is listed as broken or made only if their distance also changes by over 0.5 Å, and a metal's contacts with metals, Si or Ge aren't listed.", "this_charge's_mean_energy_over_the_stablest_at_mid-gap_eV": {"r²SCAN": 0.0, "HSE06": 0.0}, "methods_spread_percent_of_r²SCAN's": 24, "methods_agree_on_the_cells'_order": true, "by_cell": {"cell 1": {"search": "100 pulls and 5 bands met 88 sites and 17 converged saddles, in 6,703 force calls, of which the last 3,902 gained little or nothing.", "r²SCAN": {"lowest_site": {"film's_bonds_changed": {"broken": {"As–Se": 2, "Se–Se": 1}, "made": {"As–Se": 2}}, "neighbours_Å": "Se 2.87, Se 2.88, Se 2.91, Se 2.94, Se 2.97, Se 3.35", "guest's_Bader_charge_e": 1.49, "cell's_moment_μB": 0, "film's_strain_energy_eV": 2.0, "atoms_within_3.6_Å_of_the_guest_xyz": "Se 2.68 -0.48 -0.90; Se -0.95 -0.42 2.69; Se -0.37 -2.72 -0.98; Se -1.91 2.21 0.26; Se 0.19 0.64 -2.90; Se 1.66 2.89 -0.35; As -0.02 3.27 1.34; Se -3.37 -0.71 -0.97"}, "highest_top": {"distance_from_the_lowest_site_Å": 8.5, "film's_bonds_changed_since_then": {"broken": {"As–Se": 3}, "made": {"As–Se": 2}}, "neighbours_Å": "Se 2.90, Se 2.96, Se 2.97, Se 2.98, Se 2.99", "guest's_Bader_charge_e": 1.51, "cell's_moment_μB": 0, "film's_strain_energy_eV": 2.75, "atoms_within_3.6_Å_of_the_guest_xyz": "Se 1.50 -0.41 2.44; Se -2.65 -1.27 0.37; Se 2.13 -1.33 -1.58; Se 0.53 2.75 -1.02; Se -2.74 1.14 0.35"}, "hops": [{"top_eV": 0.78, "neighbours_at_the_top_Å": "Se 2.83, Se 2.84, Se 2.88, Se 2.89, As 3.10, Se 3.54", "next_site_eV": 0.25, "neighbours_there_Å": "Se 2.88, Se 2.90, Se 2.93, Se 2.95, Se 2.96, As 3.24", "guest_moves_Å": 3.6, "film's_largest_move_Å": 1.6, "lesser_sites_passed": 1}, {"top_eV": 0.83, "neighbours_at_the_top_Å": "Se 2.77, As 2.95, Se 3.05, Se 3.11, Se 3.15, Se 3.44, As 3.46", "next_site_eV": 0.71, "neighbours_there_Å": "Se 2.81, As 2.93, Se 2.97, As 3.05, Se 3.05, Se 3.07, As 3.33", "guest_moves_Å": 3.7, "film's_largest_move_Å": 1.4, "lesser_sites_passed": 2}, {"top_eV": 1.08, "neighbours_at_the_top_Å": "Se 2.79, Se 2.87, As 2.90, Se 2.92, Se 3.09", "next_site_eV": 0.78, "neighbours_there_Å": "Se 2.86, Se 2.86, Se 2.93, Se 3.00, Se 3.04, As 3.23", "guest_moves_Å": 3.0, "film's_largest_move_Å": 1.0, "lesser_sites_passed": 1}, {"top_eV": 1.1, "neighbours_at_the_top_Å": "Se 2.90, Se 2.96, Se 2.97, Se 2.98, Se 2.99", "next_site_eV": 0.29, "neighbours_there_Å": "Se 2.92, Se 2.98, Se 3.02, Se 3.04, Se 3.08, Se 3.14, As 3.24", "guest_moves_Å": 1.9, "film's_largest_move_Å": 1.9}, {"top_eV": 0.7, "neighbours_at_the_top_Å": "Se 2.91, Se 3.00, Se 3.03, Se 3.08, Se 3.20, As 3.22, As 3.43, As 3.49", "next_site_eV": 0.51, "neighbours_there_Å": "Se 2.96, Se 3.08, Se 3.10, Se 3.19, Se 3.19, Se 3.20, As 3.25, As 3.29", "guest_moves_Å": 2.8, "film's_largest_move_Å": 2.1, "lesser_sites_passed": 2}], "film's_bonds_changed_at_the_end": {"broken": {"As–Se": 4}, "made": {"As–Se": 7}}, "lasting_change_in_the_film_eV": 0.62}}, "cell 2": {"search": "205 pulls and 9 bands met 156 sites and 31 converged saddles, in 14,317 force calls, of which the last 4,206 gained little or nothing.", "r²SCAN": {"lowest_site": {"film's_bonds_changed": {"broken": {"As–Se": 10}, "made": {"As–As": 2, "As–Se": 8}}, "neighbours_Å": "Se 2.92, Se 2.93, Se 2.97, Se 3.00, Se 3.08, Se 3.20, Se 3.38", "guest's_Bader_charge_e": 1.51, "cell's_moment_μB": 0, "film's_strain_energy_eV": 1.11, "atoms_within_3.6_Å_of_the_guest_xyz": "Se -1.94 0.74 -2.06; Se 0.62 2.82 -0.50; Se -2.44 0.38 1.65; Se 2.07 -0.94 -1.96; Se 0.94 1.52 2.52; Se -1.82 -2.48 -0.88; Se 0.64 -2.65 1.99"}, "highest_top": {"distance_from_the_lowest_site_Å": 4.9, "film's_bonds_changed_since_then": {"broken": {"As–Se": 5}, "made": {"As–Se": 6}}, "neighbours_Å": "Se 2.79, Se 2.88, Se 3.02, Se 3.02, Se 3.05, As 3.40", "guest's_Bader_charge_e": 1.5, "cell's_moment_μB": 0, "film's_strain_energy_eV": 2.14, "atoms_within_3.6_Å_of_the_guest_xyz": "Se -0.69 -2.09 1.71; Se -0.20 1.65 -2.35; Se -1.92 -1.15 -2.03; Se -2.34 1.30 1.40; Se 1.98 -2.04 -1.11; As 3.24 1.01 0.16; As -2.86 -1.19 1.54"}, "hops": [{"top_eV": 0.27, "neighbours_at_the_top_Å": "Se 2.93, Se 2.98, Se 3.01, Se 3.07, Se 3.08, Se 3.17, Se 3.31", "next_site_eV": 0.05, "neighbours_there_Å": "Se 2.97, Se 2.99, Se 3.00, Se 3.03, Se 3.04, Se 3.20, Se 3.21", "guest_moves_Å": 0.3, "film's_largest_move_Å": 1.2}, {"top_eV": 0.87, "top_is": "the highest point of a pull or a band, as no saddle converged", "neighbours_at_the_top_Å": "Se 2.92, Se 2.92, Se 2.98, Se 3.10, Se 3.11, Se 3.13, Se 3.53", "next_site_eV": 0.34, "neighbours_there_Å": "Se 2.93, Se 3.00, Se 3.06, Se 3.10, Se 3.10, Se 3.18, Se 3.22, Se 3.25", "guest_moves_Å": 0.2, "film's_largest_move_Å": 0.9}, {"top_eV": 0.79, "top_is": "the highest point of a pull or a band, as no saddle converged", "neighbours_at_the_top_Å": "Se 2.78, Se 2.81, Se 2.95, As 2.98, Se 3.02, As 3.22", "next_site_eV": 0.62, "neighbours_there_Å": "Se 2.79, Se 2.84, Se 2.90, Se 3.03, Se 3.13, As 3.17", "guest_moves_Å": 3.2, "film's_largest_move_Å": 1.1, "lesser_sites_passed": 1}, {"top_eV": 1.3, "neighbours_at_the_top_Å": "Se 2.81, Se 2.91, Se 2.96, Se 3.06, As 3.14, Se 3.34", "next_site_eV": 1.12, "neighbours_there_Å": "Se 2.87, Se 2.99, Se 3.00, Se 3.02, Se 3.04, Se 3.31, As 3.40", "guest_moves_Å": 1.4, "film's_largest_move_Å": 2.7}, {"neighbours_at_the_top_Å": "Se 2.79, Se 2.88, Se 3.02, Se 3.02, Se 3.05, As 3.40", "next_site_eV": 0.47, "neighbours_there_Å": "Se 2.92, Se 2.96, Se 2.98, Se 3.17, Se 3.19, As 3.20, Se 3.28", "guest_moves_Å": 4.5, "film's_largest_move_Å": 2.8, "lesser_sites_passed": 4}, {"top_eV": 1.24, "neighbours_at_the_top_Å": "Se 2.83, Se 2.90, Se 2.91, As 2.94, Se 3.04", "next_site_eV": 1.21, "neighbours_there_Å": "Se 2.85, Se 2.87, As 2.89, Se 2.97, Se 3.16, Se 3.24, Se 3.44", "guest_moves_Å": 2.5, "film's_largest_move_Å": 1.3}], "film's_bonds_changed_at_the_end": {"broken": {"As–Se": 3}, "made": {"As–Se": 4}}, "lasting_change_in_the_film_eV": 0.82}}}, "doubts": ["Some of these results are doubtful; see the notes after them."], "notes_on_the_results": {"doubts": ["At the lowest site in cell 1, the guest binds to or undoes a flaw of the cell's own (As with 4 bonds, Se with 3 bonds), which may hold some of the charge, and may be rarer in a real film.", "In cell 1 the guest leaves the film damaged, so a lower way probably exists, which may be a collective one.", "At the lowest site in cell 2, the guest binds to or undoes a flaw of the cell's own (Se with 1 bonds, Se with 3 bonds), which may hold some of the charge, and may be rarer in a real film.", "In cell 2 the guest leaves the film damaged, so a lower way probably exists, which may be a collective one."]}, "run_times": ["further relaxations at one charge, in r²SCAN at the searches' cutoff, in our DFT code, 2 runs (106 atoms): 99 to 102 s each on one H100.", "a stretch of the search for hops, in r²SCAN at the searches' cutoff, in our DFT code, 2 runs (106 atoms): 684 to 1,476 s each on one H100.", "single points in r²SCAN, with the search for lower states, in our DFT code, 8 runs (105 to 106 atoms): 460 to 4,358 s each on 8 vCPUs (AMD EPYC 9755).", "single points in r²SCAN, then r²SCAN+rVV10, then PBEsol, with the search for lower states, in our DFT code, 6 runs (106 atoms): 449 to 737 s each on 8 vCPUs (AMD EPYC 9755).", "single points in HSE06, then DD-PBE0, with the search for lower states, in our DFT code, 6 runs (106 atoms): 46 to 50 s each on one H100.", "relaxations of the film with the guest taken out, in r²SCAN at the searches' cutoff, in our DFT code, 2 runs (105 atoms): 710 to 735 s each on 4 vCPUs (AMD EPYC 9755)."]}